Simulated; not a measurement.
{"formula": "Ir3InGa2", "space_group": "P4/mmm", "property": "optical response and colour of a metal", "method": {"name": "r²SCAN", "program": "dft", "known_error": "In our tests on 21 metals, its reflectance near 633 nm missed the measured one by 4 percentage points in the median, but by 19 to 28 in copper, TiN and AuAl₂, and in an earlier test by 38 in VN."}, "notes": ["The spectrum is that of independent particles, without local fields or spin–orbit coupling. The free electrons' damping isn't calculated, but taken as 0.1 eV. The transitions between bands are smeared by 0.1 eV, and their lifetimes, which would smooth peaks and dips, are left out.", "A reflectance is a flat surface's at normal incidence, and the colour is that of its mirror reflection in daylight. They and ε are means over polarisations. The film is free-standing and has that mean ε, and the sunlight is AM1.5G. The sphere is far smaller than the wavelength, and a value for a range is a mean over photon energy. The dip is the lowest clear local minimum from 390 to 750 nm, and its place is only rough.", "The lowest plasmon is taken as the first energy at which ε₁ rises through zero with an ε₂ under 2, or under 5 if that zero is sharp. The strongest peak of energy loss can lie far higher. Over 8 eV ε₁ often grazes zero, so the plasmon can be many eV wide, and another zero could have counted. Its energy hasn't been tested against measurement."], "values": {"unscreened_plasma_energy_of_free_electrons_eV": 5.77, "least_unscreened_plasma_energy_over_polarisations_eV": 5.54, "polarisation_of_plasmon_and_onset": "along c", "lowest_plasmon_eV": 19.84, "interband_onset_eV": null, "reflectance_percent": {"450 nm": 41, "550 nm": 46, "633 nm": 49, "650 nm": 50}, "permittivity_at_633_nm": {"ε1": 1.1, "ε2": 15}, "dip_in_reflectance": {"wavelength_nm": 430, "reflectance_percent": 39}, "interband_ε2": {"0.5 eV": 36, "0.75 eV": 22, "1 eV": 16, "1.25 eV": 13, "1.5 eV": 14, "2 eV": 15, "3 eV": 12, "5 eV": 7.6}, "colour_CIELAB": {"L*": 74, "a*": 0, "b*": 6, "C*": 6}, "sunlight_absorbed_by_an_opaque_piece_percent": 44, "daylight_through_a_10_nm_film_percent": 31, "width_of_hyperbolic_range_eV": 0.0, "absorption_of_a_small_sphere_in_water_um2_per_um3": {"400 to 700 nm": 16, "700 to 1350 nm": 7.7}, "mean_interband_ε2_from_800_to_2500_nm": 19}, "structure": {"cell": {"a": 2.988, "c": 9.964}, "sites": [["Ir", "1a", 0, 0, 0], ["Ir", "2g", 0, 0, 0.3059], ["In", "1d", 0.5, 0.5, 0.5], ["Ga", "2h", 0.5, 0.5, 0.1582]], "relaxed_in": "r²SCAN", "starting_structure": "a calculated one from the Alexandria database"}, "ground_state": {"method": "r²SCAN", "program": "dft", "energy_above_hull_meV_per_atom": 14, "magnetic_order": "none"}, "notes_on_the_results": {"notes": ["The free electrons' plasma energy is 5.77 eV (5.5 across c and 6.2 along c). The plasmon is given for light polarised along c, where the crystal conducts best. That polarisation's ε₁ first rises through zero at 2.64 eV, but with an ε₂ of 9.7 that is too damped to count as a plasmon. The lowest zero that is sharp, or has little loss, is the plasmon at 19.84 eV.", "Up to 8 eV, the mean ε₂ of the transitions between bands has a local peak of 13 at 7.0 eV. For light polarised along c, the ε₂ of the transitions between bands is already over 1 at 0.3 eV, the lowest energy that is looked at, so no onset is given. A clear window, in which it stays under 1 just above the plasmon, is looked for only where the plasmon lies under 5 eV.", "At 633 nm, by axis, ε is 4.7 + 15i across c and −6.0 + 16i along c. Depending on the polarisation, it reflects 45% across c and 59% along c, a contrast of 14 points.", "The absorption of a small sphere of it in water has no strong, clear peak between 0.5 and 5 eV, but rises to 48 μm² per μm³ by 5 eV. The sphere's plasmon needs ε₁ near −3.5 and a small ε₂.", "From 1.37 eV to 2.64 eV, ε₁ is negative for one polarisation and positive for another, and that is the widest of several such stretches. But to count as hyperbolic it has to be larger in size than ε₂ in both, and no such range is 0.05 eV wide. Within that stretch it comes nearest at 2.15 eV, where ε is 4.9 + 14i across c and −4.4 + 13i along c."]}, "run_times": {"this_property": ["r²SCAN single point with independent-particle optics (6 atoms, 600 k-points, 300-point k-mesh for the optics, 89 bands, k·p interpolation between the k-points): 49 s on 4 vCPUs (AMD EPYC)."]}}